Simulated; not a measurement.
{"formula": "CdSiP2", "space_group": "I-42d", "property": "relaxed structure and ground state", "method": {"name": "rVV10", "program": "VASP 6.6.1", "in_general": "The crystal is relaxed with density functional theory in VASP, a plane-wave PAW code, using rVV10, a nonlocal van der Waals functional, with spin. DFT starts from a learned potential's guess (PET-MAD or PET-OMat) where that lies near the starting structure, and from the starting structure too where the guess goes far. A few collinear magnetic orders are tried wherever a moment survives, and the relaxation keeps the starting symmetry unless such an order lowers it. All this is at 0 K, for perfectly ordered crystals, without zero-point energy, spin–orbit coupling or a Hubbard U. VASP gives the energies, forces and stresses, and our own optimiser moves the atoms and the cell, with the stress corrected for the finite cutoff."}, "structure": {"cell": {"a": 5.742, "c": 10.626}, "sites": [["Cd", "4a", 0, 0, 0], ["Si", "4b", 0, 0, 0.5], ["P", "8d", 0.2957, 0.25, 0.125]], "relaxed_in": "rVV10", "starting_structure": "a calculated one from the Open Quantum Materials Database", "before_relaxation": {"space_group": "I-42d", "cell": {"a": 5.714, "c": 10.494}, "sites": [["Cd", "4a", 0, 0, 0], ["Si", "4b", 0, 0, 0.5], ["P", "8d", 0.296, 0.25, 0.125]]}}, "values": {"volume_Å3_per_atom": 21.9, "density_g_per_cm3": 3.84, "formation_energy_eV_per_atom": -0.214, "band_gap_eV": 1.43, "least_direct_gap_eV": 1.43, "magnetic_order": "none"}, "notes_on_the_results": {"notes": ["Relaxed CdSiP₂: space group I-42d, 8 atoms in the primitive cell, 21.90 Å³ per atom, 3.84 g/cm³", "Neighbours: Cd has 4 P at 2.59 Å [CdP₄ tetrahedron, angles 105 to 118°]. Si has 4 P at 2.28 Å [SiP₄ tetrahedron]. P has 2 Si at 2.28 Å (118° apart) and 2 Cd at 2.59 Å. The shortest Cd–Cd distance is 3.91 Å, Cd–Si 3.91 Å and Si–Si 3.91 Å.", "Formation energy: −0.214 eV per atom, from hcp Cd (space group P6_3/mmc), Si (space group Fd-3m) and black P (space group Cmce; measured enthalpies start from red P or else from white P, which lies higher).", "Magnetism: no moments survive from a start with parallel spins.", "Band gap (rVV10): 1.43 eV, direct, at Γ."]}, "run_times": {"this_calculation": ["VASP, rVV10 single point, 2 runs (8 atoms): 49 s (147 k-points) and 55 s (32 k-points, spin-polarised, light settings) on 16 vCPUs (AMD EPYC).", "The learned potential PET-OMat, finite-difference Hessian to precondition DFT's relaxation (8 atoms): 8 s on 4 vCPUs (AMD EPYC).", "VASP, rVV10 relaxation (8 atoms, 32 k-points, 3 steps): 60 s on 16 vCPUs (AMD EPYC).", "VASP, rVV10 single point with band energies (8 atoms, 75 k-points, bands at 49 k-points): 54 s on 16 vCPUs (AMD EPYC).", "Together these used 59 vCPU-minutes."]}}